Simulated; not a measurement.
{"formula": "CuSn2TeS3", "space_group": "R-3m", "property": "electric field gradients and quadrupole couplings", "method": {"name": "r²SCAN+rVV10", "program": "dft", "known_error": "In our tests on 74 crystals, 83 quadrupole couplings of various elements lay typically 10% from the measured ones, and within 25% four times in five, though small ones can be far off."}, "notes": ["The gradients are for atoms at rest. Vzz is the tensor's principal value of largest size. A coupling is the size of eQVzz/h, for the isotope's tabulated quadrupole moment Q (Stone, IAEA, INDC(NDS)-0833, 2021). A site's number counts its element's sites in the structure's order.", "Spin–orbit coupling is left out, which can move the gradients at and beside Sn and Te. In our tests it moved some heavy elements' by next to nothing, and Bi's in Bi₂Se₃ by over half.", "The remaining notes are on the crystal's structure and ground state.", "r²SCAN+rVV10 puts Cu's and Ag's filled d levels too high, so such a compound's gap is typically 0.6 to 1.1 eV too narrow, and can close."], "values": {"sites": {"Cu": {"Vzz_1e21_V_per_m2": 6.33, "asymmetry": 0.0, "Vzz_axis": "along c", "isotope": "63Cu", "quadrupole_coupling_size_MHz": 33.7, "highest_NQR_line_MHz": 16.8}, "Sn1": {"Vzz_1e21_V_per_m2": -4.03, "asymmetry": 0.0}, "Sn2": {"Vzz_1e21_V_per_m2": -3.17, "asymmetry": 0.13}, "Te": {"Vzz_1e21_V_per_m2": 1.97, "asymmetry": 0.0}, "S": {"Vzz_1e21_V_per_m2": -4.87, "asymmetry": 0.38, "isotope": "33S", "quadrupole_coupling_size_MHz": 8.17, "highest_NQR_line_MHz": 4.18}}}, "structure": {"cell": {"a": 7.6, "c": 20.233}, "sites": [["Cu", "6c", 0, 0, 0.4336], ["Sn", "3a", 0, 0, 0], ["Sn", "9d", 0.5, 0, 0.5], ["Te", "6c", 0, 0, 0.2602], ["S", "18h", 0.1628, 0.8372, 0.0962]], "relaxed_in": "r²SCAN+rVV10", "starting_structure": "a calculated one from the Alexandria database"}, "ground_state": {"method": "r²SCAN+rVV10", "program": "dft", "energy_above_hull_meV_per_atom": 51, "magnetic_order": "none"}, "notes_on_the_results": {"notes": ["By Löwdin's projections, Cu's d orbitals hold 9.75 electrons, and dxy + dx²−y² − (dxz + dyz)/2 − dz² is −0.08, with z along the axis of Vzz. These counts move charge from anions to cations, so they compare only between sites with like neighbours, and to about 0.03 electron. A positive imbalance makes Vzz more positive, but uneven p orbitals, which aren't counted, often outweigh it."]}, "run_times": {"this_property": ["r²SCAN+rVV10 single point with electric field gradients (14 atoms, 5×5×5 k-mesh): 24 s on 4 vCPUs (AMD EPYC).", "r²SCAN+rVV10 single point (14 atoms, 5×5×5 k-mesh): 32 s on 4 vCPUs (AMD EPYC).", "Together these used 3.7 vCPU-minutes."]}}